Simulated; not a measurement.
{"formula": "LaRu4P12", "space_group": "Im-3", "property": "relaxed structure and ground state", "method": {"name": "BEEF-vdW", "program": "VASP 6.6.1", "in_general": "The crystal is relaxed with density functional theory in VASP, a plane-wave PAW code, using BEEF-vdW, a nonlocal van der Waals functional that was trained on molecules, solids and surfaces, with spin. DFT starts from a learned potential's guess (PET-MAD or PET-OMat) where that lies near the starting structure, and from the starting structure too where the guess goes far. A few collinear magnetic orders are tried wherever a moment survives, and the relaxation keeps the starting symmetry unless such an order lowers it. All this is at 0 K, for perfectly ordered crystals, without zero-point energy, spin–orbit coupling or a Hubbard U. VASP gives the energies, forces and stresses, and our own optimiser moves the atoms and the cell, with the stress corrected for the finite cutoff."}, "values": {"volume_Å3_per_atom": 15.75, "density_g_per_cm3": 5.68, "formation_energy_eV_per_atom": -0.654, "band_gap_eV": 0.0, "magnetic_order": "none"}, "structure": {"cell": {"a": 8.12}, "sites": [["La", "2a", 0, 0, 0], ["Ru", "8c", 0.25, 0.25, 0.25], ["P", "24g", 0, 0.1432, 0.3586]], "relaxed_in": "BEEF-vdW", "starting_structure": "a calculated one from the Materials Project", "before_relaxation": {"space_group": "Im-3", "cell": {"a": 8.08}, "sites": [["La", "2a", 0, 0, 0], ["Ru", "8c", 0.25, 0.25, 0.25], ["P", "24g", 0, 0.1437, 0.3586]]}}, "notes_on_the_results": {"notes": ["Relaxed LaRu₄P₁₂: space group Im-3, 17 atoms in the primitive cell, 15.75 Å³ per atom, 5.68 g/cm³", "Neighbours: La has 12 P at 3.14 Å and 8 Ru at 3.52 Å. Ru has 6 P at 2.38 Å and 2 La at 3.52 Å [RuP₆ octahedron, angles 82 to 98°]. P has 2 P at 2.30 and 2.32 Å, 2 Ru at 2.38 Å and 1 La at 3.14 Å.", "Formation energy: −0.654 eV per atom, from double hcp La (space group P6_3/mmc), hcp Ru (space group P6_3/mmc) and black P (space group Cmce; measured enthalpies usually start from red P or else from white P, which lies higher).", "Magnetism: no moments survive from a start with parallel spins.", "Band gap (BEEF-vdW): none, so it is a metal. The density of states at the Fermi level, averaged over about 0.1 eV, is 0.28 per eV per atom."]}, "run_times": {"this_calculation": ["VASP, BEEF-vdW single point, 2 runs (17 atoms): 51 s (3×3×3 k-mesh, spin-polarised, light settings) and 76 s (6×6×6 k-mesh) on 32 vCPUs (AMD EPYC).", "The learned potential PET-OMat, finite-difference Hessian to precondition DFT's relaxation (17 atoms): 8 s on 4 vCPUs (AMD EPYC).", "VASP, BEEF-vdW relaxation (17 atoms, 5×5×5 k-mesh, 4 steps): 3.2 min on 32 vCPUs (AMD EPYC).", "VASP, BEEF-vdW single point with band energies (17 atoms, 6×6×6 k-mesh, bands at 35 k-points): 1.8 min on 32 vCPUs (Intel Xeon).", "Together these used 3.8 vCPU-hours."]}}